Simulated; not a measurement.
{"formula": "Sr3V2O8", "space_group": "R-3m", "property": "core-level shift in X-ray photoemission", "of": {"line": "Sr 3d", "reference": "strontium, in space group 225"}, "method": {"name": "r²SCAN without spin–orbit coupling, with a core electron taken out of one atom in a supercell of 52 atoms, and the valence electrons relaxed (ΔSCF). Our own script subtracts the reference crystal's result", "program": "VASP 6.6.1, with our DFT code and pydefect 0.10.1 for a charged supercell's images", "known_error": "In our tests on 16 lines of oxides with a gap, 11 shifts were 0.4 to 1.5 eV above the measured ones, by 1.1 on average, and the others, which were Ti's and those of the narrow-gap Bi₂O₂Se, were up to 0.8 below them."}, "notes": ["The hole leaves the supercell charged. The screening part includes a correction of +0.64 eV for its periodic images, with the electrons' permittivity of 3.6 that our DFT code gives in r²SCAN.", "Counted from the valence band's top, as the known error's measurements of such crystals are too, a shift tells as much of that top as of the atom's charge. Counted from the Fermi level, as most spectra are, the line would lie higher by up to that top's real distance from the conduction band. The top is r²SCAN's, whose error differs between kinds of state, so a small shift between two crystals with unlike tops may be the functional's.", "The sites of Sr are numbered as the structure lists them, and a value without a site is the mean over its atoms.", "A positive shift is a higher binding energy than the reference's. The initial-state part is from the level's depth in the ground state, and the screening part is positive where the hole is screened less well than in the reference. Satellites, vibrations and surfaces are left out.", "The level's depth is from the crystal's own cell, and the screening part from two runs of the supercell with the same settings, with the hole and without. There the hole's atom is a species of its own, and the others may have softer PAW files.", "The reference was calculated at its measured structure.", "The remaining notes are on the crystal's structure and ground state.", "In our tests on thirteen oxides of pentavalent V, the gap in r²SCAN was from 13% narrower than the measured one to 30% wider, and more often wider."], "values": {"binding_energy_from_the_valence_band_top_eV": 131.22, "binding_energy_shift_eV": -2.98, "initial_state_part_eV": -4.84, "screening_part_eV": 1.85, "binding_energy_from_the_valence_band_top_by_site_eV": {"Sr1": 131.29, "Sr2": 131.19}, "binding_energy_shift_by_site_eV": {"Sr1": -2.91, "Sr2": -3.01}, "initial_state_part_by_site_eV": {"Sr1": -4.85, "Sr2": -4.83}, "screening_part_by_site_eV": {"Sr1": 1.93, "Sr2": 1.81}, "counted_from": "the valence band's top", "reference_counted_from": "the Fermi level"}, "structure": {"cell": {"a": 5.609, "c": 20.12}, "sites": [["Sr", "3a", 0, 0, 0], ["Sr", "6c", 0, 0, 0.202], ["V", "6c", 0, 0, 0.4061], ["O", "6c", 0, 0, 0.3219], ["O", "18h", 0.1659, 0.8341, 0.5652]], "relaxed_in": "r²SCAN", "starting_structure": "a measured one from the Crystallography Open Database"}, "ground_state": {"method": "r²SCAN", "program": "our DFT code", "energy_above_hull_meV_per_atom": 0, "magnetic_order": "none"}, "run_times": {"this_property": ["Our DFT code, r²SCAN DFPT permittivity and Born charges with their ground state (13 atoms, 4×4×4 k-mesh, 4×4×4 k-mesh for the density and further k-points of its own for the field's response): 6 s on 16 vCPUs (AMD EPYC).", "pydefect, image-charge correction: 2 s on 4 vCPUs (AMD EPYC).", "Its runs, timed or not, include those on its reference."]}}